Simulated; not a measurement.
{"formula": "Sc3GaS", "space_group": "Pnma", "property": "plasma frequency and Fermi velocity", "method": {"name": "r²SCAN", "program": "The DFT code and BoltzTraP2 26.3.1", "known_error": "In our tests on 28 metals, its plasma frequencies missed the measured ones by 13% in the median and were mostly too high, most of all in the magnets Fe and FeSn, at 1.7 and 2.6 times the measured."}, "notes": ["BoltzTraP2 interpolated the bands from 648 irreducible k-points. The sums over the Fermi surface are at 300 K, without spin–orbit coupling. The plasma frequency is Drude's, unscreened. All electrons are taken to have one mean free path λ, which isn't calculated. Correlations that make electrons heavier are left out.", "These are the figures of the magnetic order that is given, and can change much with that order."], "caution": "The crystal's structure or ground state is in some doubt; see the notes after the results.", "structure": {"cell": {"a": 8.143, "b": 3.625, "c": 13.462}, "sites": [["Sc", "4c", 0.0306, 0.25, 0.115], ["Sc", "4c", 0.1598, 0.25, 0.5168], ["Sc", "4c", 0.2992, 0.25, 0.7803], ["Ga", "4c", 0.4278, 0.25, 0.1743], ["S", "4c", 0.1635, 0.25, 0.945]], "relaxed_in": "r²SCAN", "starting_structure": "a calculated one from the Alexandria database"}, "values": {"plasma_frequency_eV": 2.18, "rms_fermi_velocity_1e5_m_per_s": 2.68, "resistivity_times_mean_free_path_1e-16_ohm_m2": 31.8, "lowest_plasma_frequency_eV": 0.86, "highest_plasma_frequency_eV": 3.52, "resistivity_times_mean_free_path_along_best_axis_1e-16_ohm_m2": 13.0, "resistivity_times_mean_free_path_along_worst_axis_1e-16_ohm_m2": 147}, "ground_state": {"method": "r²SCAN", "program": "dft", "energy_above_hull_meV_per_atom": 24, "magnetic_order": "antiferromagnetic", "kind_of_order_is_decided_in_this_method": false}, "notes_on_the_results": {"notes": ["The plasma frequency is 3.52 eV along b, 1.06 along a and 0.86 along c, with a root mean square of 2.18. On their own k-mesh, these sums have 0.50 states per eV and atom at the Fermi level.", "The resistivity times λ is 13.0 × 10⁻¹⁶ Ω m² along b, 90.7 along a and 147 along c, with a harmonic mean of 31.8.", "The remaining notes are on the crystal's structure and ground state.", "The magnetic order is undecided, since the lowest states are too close to rank with confidence. Only some starts reach its moments, and DFT often gives such a metal moments that the real one lacks, so this one's may not be real."]}, "run_times": {"this_property": ["r²SCAN single point with band energies, 7 runs (20 atoms, 220 k-points, spin-polarised): from 1.8 min (bands at 48 k-points) to 4.6 min (bands at 648 k-points) on 16 vCPUs (AMD EPYC), summing to 20 min.", "BoltzTraP2, band interpolation and Boltzmann transport, 4 runs (20 atoms, 28 bands): from 3 s (48 irreducible k-points) to 6 s (648 irreducible k-points) on 4 vCPUs (Intel Xeon), summing to 17 s.", "Together these used 5.3 vCPU-hours."]}}